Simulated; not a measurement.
{"formula": "C2H10MgN8O4", "space_group": "P2_1/c", "property": "band gap under pressure", "method": {"name": "r²SCAN+rVV10, from cells of slightly less and more volume with the shape and atoms relaxed, at 0 K", "program": "dft", "known_error": "In our tests of r²SCAN on nine mostly stiff crystals without moments, the gap's dE/d ln V was on average 1.0 eV from the measured one and its dE/dP 7 meV per GPa, though a soft crystal's error per GPa can be many times that."}, "notes": ["Its molecules, chains or layers are only weakly bound to one another, so the modulus, and any slope per GPa, is rough.", "The remaining notes are on the crystal's structure and ground state.", "In a crystal of molecules, the gap in r²SCAN+rVV10 was typically 35 to 45% narrower than by G₀W₀ in our tests."], "caution": "Some of these results are doubtful; see the notes after them.", "values": {"gap_slope_with_pressure_meV_per_GPa": -19.6, "gap_slope_with_log_volume_eV": 0.44, "least_direct_gap_slope_with_log_volume_eV": 0.59, "hydrostatic_bulk_modulus_GPa": 22.5}, "structure": {"cell": {"a": 5.677, "b": 11.589, "c": 6.739, "beta": 96.77}, "sites": [["Mg", "2a", 0, 0, 0], ["C", "4e", 0.0774, 0.2214, 0.4842], ["O", "4e", 0.2259, 0.5447, 0.7494], ["O", "4e", 0.2303, 0.5486, 0.3023], ["N", "4e", 0.1632, 0.1728, 0.0186], ["N", "4e", 0.2452, 0.1421, 0.5297], ["N", "4e", 0.392, 0.1879, 0.0882], ["N", "4e", 0.4405, 0.2025, 0.5947], ["H", "4e", 0.1028, 0.7015, 0.0746], ["H", "4e", 0.2401, 0.013, 0.3565], ["H", "4e", 0.2519, 0.0117, 0.705], ["H", "4e", 0.3299, 0.6098, 0.796], ["H", "4e", 0.3841, 0.5881, 0.3403]], "relaxed_in": "r²SCAN+rVV10", "starting_structure": "a measured one from the Crystallography Open Database"}, "ground_state": {"method": "r²SCAN+rVV10", "program": "dft", "energy_above_hull_meV_per_atom": 183, "band_gap_eV": 5.61, "magnetic_order": "none"}, "notes_on_the_results": {"notes": ["With 2% less and more volume (steps of 0.02 in ln V), and the shape and atoms relaxed, the pressure changes by +0.47 and −0.43 GPa, which is a bulk modulus of 22.5 GPa. Each 1% of volume changes a by 0.47%, b by 0.04% and c by 0.60%, and the angles too.", "The r²SCAN+rVV10 gap changes by −11 meV when squeezed and by +6 meV when stretched, so dE/d ln V is 0.44 eV and dE/dP is −19.6 meV per GPa. The two sides differ, so that slope is rough.", "The least direct gap changes by −13 meV when squeezed and by +10 meV when stretched, so its dE/d ln V is 0.59 eV and its dE/dP is −26.4 meV per GPa.", "A slope of under 1 eV in the volume is within the method's error, so even its sign is unsure."]}, "run_times": {"this_property": ["r²SCAN+rVV10 relaxation in a fixed cell, 9 runs (50 atoms, 84 k-points): from 17 s (1 step) to 2.2 min (8 steps) on 16 vCPUs (Intel Xeon), summing to 9.7 min.", "r²SCAN+rVV10 single point with band energies, 3 runs (50 atoms, 24 k-points): from 15 s (bands at 34 k-points) to 18 s (bands at 31 k-points) on 16 vCPUs (Intel Xeon), summing to 50 s.", "Together these used 2.8 vCPU-hours."]}}